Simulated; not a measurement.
{"formula": "SrNi(SO4)2", "space_group": "R-3", "property": "effective masses", "method": {"name": "r²SCAN+U without spin–orbit coupling or phonons, as the bare bands' conductivity masses, averaged over each edge's carriers at 300 K", "program": "The DFT code and BoltzTraP2 26.3.1"}, "notes": ["A carrier's mass is the harmonic mean over directions.", "The distance to the next band is the least at one k-point, among the states within 0.1 eV of the edge.", "A density-of-states mass is that of one band with both spins which would hold as many carriers.", "The moments are held in their order, which a real crystal may have lost at 300 K. Another order, even of nearly the same energy, can halve or double a heavy mass.", "Values are capped at 50 mₑ. A heavier mass is only rough, and the interpolation's noise can make it far too light.", "These masses can depend strongly on the U, and with the same U two codes differed by a quarter in one of our tests. Real carriers in such a crystal may hop as small polarons, which are left out.", "Coordinates of k are in the reciprocal axes of the conventional cell.", "The remaining notes are on the crystal's structure and ground state.", "In our tests on oxides of divalent Mn or Ni, the gap in r²SCAN with a U was mostly too narrow, by up to 1.8 eV.", "r²SCAN+U can choose the wrong magnetic order, or give one to a crystal that really has none."], "caution": "Some of these results are doubtful; see the notes after them.", "values": {"electron_mass_mₑ": 48, "electron_masses_by_direction_mₑ": {"in the ab plane": 38, "along c": "over 50"}, "electron_density_of_states_mass_mₑ": 31, "effective_density_of_conduction_states_at_300_K_per_cm3": 4.2e+21, "conduction_bottom_at": "Γ", "distance_to_the_next_conduction_band_of_its_spin_eV": 0.0, "distance_to_the_conduction_bottom_of_the_other_spin_eV": 1.87, "hole_mass_mₑ": 3.3, "hole_masses_by_direction_mₑ": {"in the ab plane": 2.3, "along c": "over 50"}, "hole_density_of_states_mass_mₑ": 7.1, "effective_density_of_valence_states_at_300_K_per_cm3": 4.8e+20, "valence_top_at": "zone-boundary point k = (0.5, 0, 0.5)", "distance_to_the_next_valence_band_of_its_spin_eV": 0.07, "distance_to_the_valence_top_of_the_other_spin_eV": 0.27}, "structure": {"cell": {"a": 4.764, "c": 21.249}, "sites": [["Sr", "3a", 0, 0, 0], ["Ni", "3b", 0, 0, 0.5], ["S", "6c", 0, 0, 0.2459], ["O", "6c", 0, 0, 0.3158], ["O", "18f", 0.0083, 0.3002, 0.225]], "relaxed_in": "r²SCAN+U (U = 2.4 eV on Ni)", "starting_structure": "a calculated one from the Alexandria database"}, "ground_state": {"method": "r²SCAN+U", "program": "dft", "energy_above_hull_meV_per_atom": 23, "magnetic_order": "ferromagnetic", "kind_of_order_is_decided_in_this_method": false}, "notes_on_the_results": {"notes": ["Electrons, whose edge lies at Γ: 38.5 mₑ in the ab plane and 91 along c, with a harmonic mean of 47.6. Their density-of-states mass, that of one band with both spins which would hold as many carriers as all their valleys do, is 30.6 mₑ. Two bands of one spin meet at the edge. The other spin's edge lies about 1.87 eV higher.", "Holes, whose edge lies at the zone-boundary point k = (0.5, 0, 0.5): 2.26 mₑ in the ab plane and 59 along c, with a harmonic mean of 3.33. Their density-of-states mass, that of one band with both spins which would hold as many carriers as all their valleys do, is 7.10 mₑ. At the edge's own wavevector, the next band of its spin lies 0.41 eV lower. Among the states within 0.1 eV of the edge, that vertical distance falls to about 0.07 eV. The other spin's edge lies about 0.27 eV lower.", "The remaining notes are on the crystal's structure and ground state.", "The magnetic order is undecided, since the lowest states are too close to rank with confidence."], "on_the_method": {"known_error": "We have no test on magnets or on bands as narrow as its electrons' and holes', whose masses depend strongly on the functional and the U, and whose real carriers often hop as small polarons."}}, "run_times": {"this_property": ["r²SCAN+U single point with band energies, 5 runs (12 atoms, 338 k-points, spin-polarised): from 11 s (bands at 68 k-points) to 33 s (bands at 320 k-points) on 16 vCPUs (AMD EPYC), summing to 1.8 min.", "BoltzTraP2, band interpolation and Boltzmann transport (12 atoms, 8 bands, 599 irreducible k-points): 11 s on 4 vCPUs (AMD EPYC).", "Together these used 30 vCPU-minutes."]}}